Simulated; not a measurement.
{"formula": "Gd4GeI6", "space_group": "C2/c", "property": "relaxed structure and formation energy", "method": {"name": "r²SCAN+rVV10", "program": "dft"}, "notes": ["The hull is built from a list of measured and predicted phases of these elements, in the same method. Most of those were relaxed by a learned potential and then loosely by DFT, which in a few left the potential's cell as it was.", "A label such as Gd1 counts that element's sites, in the structure's order.", "A non-collinear magnetic order, of which none was calculated, may be lower.", "Without a U, r²SCAN+rVV10 can turn an insulating oxide or halide with moments into a metal."], "caution": "Some of these results are doubtful; see the notes after them.", "values": {"formation_energy_eV_per_atom": -1.47, "energy_above_hull_meV_per_atom": 0, "cohesive_energy_eV_per_atom": 4.19, "band_gap_eV": 0.0, "states_at_fermi_level_per_eV_per_atom": 0.11, "unenhanced_sommerfeld_coefficient_mJ_per_K2_per_mol_of_atoms": 0.26, "density_g_per_cm3": 6.19, "volume_Å3_per_atom": 35.7, "magnetic_order": "antiferromagnetic", "kind_of_order_is_decided_in_this_method": true, "net_moment_μB_per_formula_unit": 0.0, "dimensions_of_bonding": 3, "is_polar": false, "nearest_neighbours_Å": {"Gd–Ge": 2.8, "Gd–I": 3.01}, "neighbours": {"Gd1": "2 Ge at 2.85 Å, 4 I at 3.11 to 3.25 Å and 1 Gd at 3.76 Å", "Gd2 and Gd4": "1 Ge at 2.80 to 2.81 Å and 5 I at 3.01 to 3.24 Å", "Gd3": "2 Ge at 2.86 and 2.89 Å and 4 I at 3.14 to 3.20 Å", "Ge": "6 Gd at 2.80 to 2.89 Å [octahedron, angles 82 to 95°]", "I1": "3 Gd (1 at 3.08, 1 at 3.22 and 1 at 3.24 Å)", "I2, I4 and I5": "3 Gd at 3.10 to 3.22 Å", "I3": "4 Gd (1 at 3.18, 2 at 3.19 and 1 at 3.25 Å)", "I6": "2 Gd at 3.01 and 3.14 Å (83° apart)"}, "lowest_mixture_of_other_formulas": [{"formula": "GdI2", "space_group": "R3m", "share_of_atoms": 0.545, "formation_energy_eV_per_atom": -1.533, "structure_is_from": "Alexandria"}, {"formula": "Gd2GeI2", "space_group": "R-3m", "share_of_atoms": 0.455, "formation_energy_eV_per_atom": -1.394, "structure_is_by_analogy": true}], "energy_above_that_mixture_meV_per_atom": 0}, "measured": ["Measured at an unlisted temperature: a = 19.315 Å, b = 12.101 Å, c = 13.531 Å and β = 97.55° (Lukachuk et al., Zeitschrift für Kristallographie - New Crystal Structures 221, 3, 2006; COD 8102933). The relaxed volume is 0.2% larger. In the measured cell, the relaxed fractional coordinates put every atom within 0.06 Å of its measured place.", "Measured: volume 35.63 Å³/atom (293 K, diffraction)."], "structure": {"cell": {"a": 19.284, "b": 12.093, "c": 13.594, "beta": 97.62}, "sites": [["Gd", "8f", 0.0318, 0.112, 0.0909], ["Gd", "8f", 0.0362, 0.3546, 0.6047], ["Gd", "8f", 0.0959, 0.1228, 0.8147], ["Gd", "8f", 0.1684, 0.1248, 0.5466], ["Ge", "8f", 0.0353, 0.1231, 0.6088], ["I", "8f", 0.0378, 0.3776, 0.1091], ["I", "8f", 0.1094, 0.3825, 0.8222], ["I", "8f", 0.1106, 0.1395, 0.316], ["I", "8f", 0.1819, 0.1309, 0.0327], ["I", "8f", 0.182, 0.3807, 0.5348], ["I", "8f", 0.2472, 0.1222, 0.7532]], "relaxed_in": "r²SCAN+rVV10", "before_relaxation": {"source": "a measured one from the Crystallography Open Database", "space_group": "C2/c", "cell": {"a": 19.315, "b": 12.101, "c": 13.531, "beta": 97.55}, "sites": [["Gd", "8f", 0.0317, 0.1133, 0.0935], ["Gd", "8f", 0.0352, 0.3545, 0.6064], ["Gd", "8f", 0.0964, 0.1223, 0.8136], ["Gd", "8f", 0.1688, 0.1217, 0.5467], ["Ge", "8f", 0.0344, 0.1234, 0.6079], ["I", "8f", 0.0379, 0.3778, 0.1089], ["I", "8f", 0.1103, 0.3822, 0.8229], ["I", "8f", 0.112, 0.1404, 0.3169], ["I", "8f", 0.1814, 0.1343, 0.0327], ["I", "8f", 0.1815, 0.3759, 0.5353], ["I", "8f", 0.2481, 0.1196, 0.7539]]}}, "notes_on_the_results": {"notes": ["DFT reaches this structure both by itself and after a learned potential has taken the relaxation's first steps. No distortion of lower symmetry was looked for, except any that an order of spins or orbitals brings, so the crystal may be unstable against one.", "The states at the Fermi level are averaged over about 0.1 eV. Its bands overlap so little that this average may be what gives it most of them, so they and the Sommerfeld coefficient are only rough.", "Through its 4 I, Gd1 shares an edge with 1 Gd, and corners with 8 Gd (Gd–I–Gd 79 to 174°). Through their 5 I, Gd2 and Gd4 each share edges with 2 Gd, and corners with 6 Gd (Gd–I–Gd 78 to 174°). Through its 4 I, Gd3 shares an edge with 1 Gd, and corners with 6 Gd (Gd–I–Gd 79 to 83°). That count leaves out Ge.", "The formation energy is relative to ferromagnetic hcp Gd, diamond Ge and solid I₂.", "Another structure of this formula, one built by analogy with a form of Gd₄SiBr₆, in space group Pbam, lies 8 meV per atom above the crystal.", "The relaxed crystal is itself among the listed phases, and the Materials Project or the COD lists a sample in its space group.", "In its magnetic order, a distortion shifts atoms by up to 0.04 Å, which is averaged out in the structure that is given.", "Any gap is under 0.05 eV, as the valence and conduction bands touch or nearly do. They are at most 0.04 eV apart.", "A further run with spin–orbit coupling didn't finish.", "The calculation leaves out spin–orbit coupling, which would change its few states at the Fermi level.", "r²SCAN+rVV10 can choose the wrong magnetic order in a metal."], "on_the_method": {"known_error": "On compounds with a large volume per atom in our tests, it missed measured formation enthalpies by 0.06 eV per atom and volumes by 1.7% on average. Its competing phases and elements may have used any of our builds. Put on one zero, their energies agreed within 0.13 meV per atom in nine of ten, but about one magnetic run in fifty ended in another state."}}, "run_times": {"relaxation_and_ground_state": ["The learned potential PET-OMat, first guess at the structure, which DFT may not use (44 atoms): 16 s on 4 vCPUs (AMD EPYC).", "r²SCAN+rVV10 single point, 73 runs (spin-polarised): from 56 s to 4.2 min (both of those: 44 atoms, 18 k-points, light settings) on 16 vCPUs, summing to 2.6 h.", "r²SCAN+rVV10 relaxation, 6 runs (44 atoms, spin-polarised): from 2.1 min (16 k-points, 5 steps) to 17 min (30 k-points, 6 steps) on 16 vCPUs (Intel Xeon), summing to 51 min.", "r²SCAN+rVV10 relaxation (44 atoms, 72 k-points, spin-polarised, 2 steps): 8.1 min on 32 vCPUs (Intel Xeon).", "r²SCAN+rVV10 single point with band energies, 3 runs (44 atoms, 72 k-points, spin-polarised): from 12 min (bands at 30 k-points) to 36 min (bands at 107 k-points) on 16 vCPUs (Intel Xeon), summing to 70 min.", "r²SCAN+rVV10 single point with density of states (44 atoms, 18 k-points, 144-point k-mesh for the density of states, spin-polarised): 2.8 h on 16 vCPUs (Intel Xeon).", "r²SCAN+rVV10+SOC single point with density of states, unfinished (44 atoms, 18 k-points, 144-point k-mesh for the density of states): 9.3 h on 32 vCPUs (Intel Xeon).", "Together these used 420 vCPU-hours."]}}